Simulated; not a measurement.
{"formula": "Ba3(BO3)2", "space_group": "Pnnm", "property": "electric field gradients and quadrupole couplings", "method": {"name": "r²SCAN", "program": "dft", "known_error": "In our tests on 74 crystals, 83 quadrupole couplings of various elements lay typically 10% from the measured ones, and within 25% four times in five, though small ones can be far off."}, "notes": ["The gradients are for atoms at rest. Vzz is the tensor's principal value of largest size. A coupling is the size of eQVzz/h, for the isotope's tabulated quadrupole moment Q (Stone, IAEA, INDC(NDS)-0833, 2021). A site's number counts its element's sites in the structure's order.", "The remaining notes are on the crystal's structure and ground state.", "The gap in r²SCAN is typically 20 to 30% too narrow, by our tests."], "caution": "Some of these results are doubtful; see the notes after them.", "structure": {"cell": {"a": 5.157, "b": 7.095, "c": 10.273}, "sites": [["Ba", "2a", 0, 0, 0], ["Ba", "4f", 0, 0.5, 0.1887], ["B", "4g", 0.4762, 0.2661, 0], ["O", "4g", 0.2648, 0.6849, 0], ["O", "8h", 0.1534, 0.7327, 0.3831]], "relaxed_in": "r²SCAN", "starting_structure": "a calculated one from the Materials Project"}, "values": {"sites": {"Ba1": {"Vzz_1e21_V_per_m2": 28.3, "asymmetry": 0.92, "isotope": "137Ba", "quadrupole_coupling_size_MHz": 161, "highest_NQR_line_MHz": 91.4}, "Ba2": {"Vzz_1e21_V_per_m2": 10.4, "asymmetry": 0.38, "isotope": "137Ba", "quadrupole_coupling_size_MHz": 59.3, "highest_NQR_line_MHz": 30.3}, "B": {"Vzz_1e21_V_per_m2": 2.64, "asymmetry": 0.04, "Vzz_axis": "at 88° to its shortest bond (to O)", "isotope": "11B", "quadrupole_coupling_size_MHz": 2.59, "highest_NQR_line_MHz": 1.3}, "O1": {"Vzz_1e21_V_per_m2": -5.4, "asymmetry": 0.84, "isotope": "17O", "quadrupole_coupling_size_MHz": 3.34, "highest_NQR_line_MHz": 0.907}, "O2": {"Vzz_1e21_V_per_m2": -5.79, "asymmetry": 0.69, "isotope": "17O", "quadrupole_coupling_size_MHz": 3.59, "highest_NQR_line_MHz": 0.998}}}, "ground_state": {"method": "r²SCAN", "program": "dft", "energy_above_hull_meV_per_atom": 71, "magnetic_order": "none"}, "notes_on_the_results": {"notes": ["Among the atoms of B, Vzz lies along 2 different directions.", "By Löwdin's projections, B's p orbital along the axis of Vzz holds 0.55 electrons, and the two across it 0.65 each on average. These counts move charge from anions to cations, so they compare only between sites with like neighbours, and to about 0.03 electron. In our tests an imbalance of under 0.2 electron followed the gradient poorly.", "Where the asymmetry is near 1, Vzz's sign and axis say little.", "The remaining notes are on the crystal's structure and ground state.", "The crystal lies 71 meV per atom above another structure of this formula, one from our own calculations in space group C2/c."]}, "run_times": {"this_property": ["r²SCAN single point with electric field gradients (22 atoms, 108 k-points): 32 s on 4 vCPUs (Intel Xeon).", "r²SCAN single point (22 atoms, 108 k-points): 63 s on 4 vCPUs (Intel Xeon).", "Together these used 6.3 vCPU-minutes."]}}